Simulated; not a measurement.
{"fragment": "C2H6", "formula": "C2H6", "face": "Mo₅Si₃(110)", "about": "Part of a network of reactions for the thermal atomic layer deposition of Mo5Si3 on itself. The slab was cut from the crystal at rev-vdW-DF2's lattice (a = 9.661, c = 4.905 Å), and is 6.8 Å thick, with its lowest 39% of atoms held and Si outermost. In rev-vdW-DF2 it had the lowest surface energy of 18 endings of 3 low-index faces that aren't polar, each in its smallest cell, at chemical potentials midway between those of the film's equilibria with its two neighbouring solids. In rev-vdW-DF2's tests of this slab with Cl, CO and an adatom, a finer k-mesh than the energies' moved an energy of adsorption by up to 0.01 eV (0.7%), a wider cell (where the site was the same) by 0.010 eV (0.5%), and more held layers by 0.11 eV (5.8%), where the percentages are of those energies' mean size.", "method": "Plane-wave PAW DFT. rev-vdW-DF2 made the structures and vibrations, from starts that learned potentials proposed, and r²SCAN+rVV10, optB88-vdW and RPBE are single points on those structures. optB88-vdW is close kin to rev-vdW-DF2, so their agreement shows little, and RPBE has no dispersion, so it binds large fragments too weakly. A star marks what is adsorbed. Each fragment is alone in its cell on a clean face, where a film that grows is crowded and rough. Energies are electronic, with no zero-point energy unless they say so. The slab is Mo30Si24, with its lowest 21 atoms held, in a cell of 1.01 nm² by 25 Å, with a dipole correction. Its k-mesh is 2×2 shifted for structures and 3×3 for energies, which are extrapolated from a Gaussian smearing of 0.2 eV. Each energy had a search for lower electronic states. rev-vdW-DF2's also tested for a magnet, and the other methods have spin only where it found one. Free molecules and solids were relaxed in rev-vdW-DF2 too, in cells and meshes of their own, and each method has one cutoff for them and the slab. Atoms count as bonded within 1.22 times the sum of their covalent radii plus 0.1 Å, and hollows of different stacking aren't told apart. Wavenumbers are with the slab held still, so by the reduced mass the stretch of a bond to one of its atoms is too low, by up to about half where that atom is much the lighter.", "search": "The learned potential PET-MAD relaxed 40 starts, which were made by docking it at random sites. It then tried 16 changes to the lowest. Another learned potential relaxed 96 more starts. DFT relaxed 5 of the proposed structures.", "known_errors": ["Against 9 binding energies of H, O and small molecules on Ru, Rh and Ir, derived from measurements, the mean absolute error was 0.33 eV (29% of the mean size) in rev-vdW-DF2, 0.49 (43%) in r²SCAN+rVV10, 0.33 (29%) in optB88-vdW and 0.29 (25%) in RPBE. In rev-vdW-DF2, all of them were too strong. RPBE's error is mostly that of NH₃ and two alkanes, which it binds too weakly or not at all. In rev-vdW-DF2, 7 differences between them of over 0.2 eV (0.61 on average) were 25% off, and 100% had the right sign. So rev-vdW-DF2 missed our pass mark (0.2 eV and 25%, with differences under 50% off and 85% right in sign). Trends between faces are barely tested. No measured case had a halogen, a precursor or a large ligand, or was on Mo or a compound.", "A random 75 early fragments were searched again, about three times as hard and from another seed. In rev-vdW-DF2 that found a state over 0.1 eV lower (3% of a mean formation energy) in 6 of them, by at most 0.8 eV. The larger ones among them had had about 50 to 65 starts on PET-MAD, where later ones have 112."], "adsorption_energy_eV": {"reaction": "C2H6(g) → C2H6*", "rev-vdW-DF2": -0.24, "r²SCAN+rVV10": -0.26, "optB88-vdW": -0.31, "RPBE": 0.12, "range": "0.43 eV, 185% of their mean size (0.07 eV without RPBE)", "signs": "differ, but only by RPBE's"}, "formation_energy_eV": {"reaction": "2 CH4(g) → C2H6* + H2(g)", "rev-vdW-DF2": 0.47, "r²SCAN+rVV10": 0.54, "optB88-vdW": 0.41, "RPBE": 0.94, "range": "0.53 eV, 90% of their mean size (0.13 eV without RPBE)", "signs": "agree"}, "desorption": {"about": "Whole, by detailed balance with an ideal gas, assuming that every collision sticks with no barrier, on 15 sites a nm². It may react sooner. The adsorbate's atoms vibrate harmonically on a rigid slab, with imaginary modes and those under 50 cm⁻¹ raised to that, which understates the entropy of what is loosely bound.", "°C": [200, 300, 400], "rev-vdW-DF2_zero_point_change_on_adsorbing_eV": 0.01, "free_energy_of_adsorption_at_10_Pa_eV": {"rev-vdW-DF2": [0.69, 0.87, 1.05], "r²SCAN+rVV10": [0.67, 0.85, 1.03], "optB88-vdW": [0.62, 0.81, 0.98]}, "log10_rate_constant_per_s": {"rev-vdW-DF2": [11.5, 11.8, 11.9], "r²SCAN+rVV10": [11.3, 11.6, 11.8], "optB88-vdW": [10.8, 11.2, 11.5], "range": [0.7, 0.6, 0.4]}, "unbound_at_this_structure_or_too_weakly_bound_for_a_rate_in": ["RPBE"]}, "in_rev-vdW-DF2": {"bonded": "no bond to the slab", "bonds_to_the_slab_Å": "none, and the nearest contact is 3.27 Å", "own_bonds_Å": {"C1–H2": 1.1, "C1–H3": 1.1, "C1–H4": 1.1, "C1–C5": 1.52, "C5–H6": 1.1, "C5–H7": 1.1, "C5–H8": 1.1}, "bader_charge_e": -0.04, "bader_charges_e": {"C1": 0.03, "H2": -0.01, "H3": -0.01, "H4": -0.03, "C5": 0.03, "H6": -0.02, "H7": -0.01, "H8": -0.02}, "work_function_eV": {"clean": 4.92, "with_it": 4.85}, "largest_move_of_a_slab_atom_Å": 0.01, "wavenumbers_cm-1": "7 19 47 52 81 86 308 793 796 984 1171 1176 1356 1365 1439 1440 1445 1447 2907 2921 2969 2972 3000 3005", "structure_Å": "C1 0.00 0.00 2.97; H2 -0.86 -0.38 3.54; H3 0.38 0.89 3.49; H4 -0.38 0.33 1.99; C5 1.08 -1.06 2.81; H6 1.94 -0.68 2.24; H7 1.47 -1.40 3.79; H8 0.71 -1.95 2.28"}, "run_times": ["a search for a fragment's poses with the learned potential PET-MAD (62 atoms): 93 s on 16 vCPUs (Intel Xeon).", "relaxations with a learned potential, and not DFT (62 atoms): 11 s on one shared H100.", "rev-vdW-DF2 relaxation of a slab, 6 runs (54 to 62 atoms): 20 to 534 s each on 16 vCPUs (AMD EPYC, Intel Xeon).", "rev-vdW-DF2 single point on a slab, with a search for lower electronic states, 3 runs (54 to 62 atoms): 17 to 195 s each on 16 vCPUs (AMD EPYC, Intel Xeon).", "r²SCAN+rVV10 single point on a slab, with a search for lower electronic states, 2 runs (54 to 62 atoms): 51 to 83 s each on 16 vCPUs (AMD EPYC).", "optB88-vdW single point on a slab, with a search for lower electronic states, 2 runs (54 to 62 atoms): 41 to 65 s each on 16 vCPUs (Intel Xeon).", "RPBE single point on a slab, with a search for lower electronic states, 2 runs (54 to 62 atoms): 41 to 83 s each on 16 vCPUs (Intel Xeon).", "rev-vdW-DF2 force constants of an adsorbate by finite differences in the DFT code, 2 runs (62 atoms): 211 to 695 s each on 16 vCPUs (AMD EPYC, Intel Xeon)."]}